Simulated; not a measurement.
{"material": "amorphous Si₃N₄", "defect": "As in place of Si", "method": "These results are calculated by density functional theory, in the hybrid HSE06 unless a key names another functional. The film is modelled by 6 periodic cells, with no surface, which were chosen from 32 for a low energy, a wide gap and few dangling bonds. First learned NEP potentials quenched them from the melt at about 20 K/ps and a chosen density, with springs against gas molecules, and the learned PET-MAD-S 1.6 annealed those. r²SCAN then aged each by keeping whichever of over 100 local disturbances lowered it, and r²SCAN+rVV10 relaxed it to zero stress. Plain r²SCAN then relaxed its atoms once more. Each site is a random Si atom of a cell. The film only relaxes about the defect, and isn't melted or annealed with it, so an impurity that was there during growth may be bonded otherwise. Our plane-wave PAW DFT code relaxed each charge at fixed volume and spin, first in r²SCAN (500 eV) from distorted starts and from the neighbouring charges' structures, and then in HSE06 (450 eV) from the best of those, at Γ. Spin–orbit coupling and zero-point motion are left out. Charged cells have Kumagai and Oba's correction, and vertical levels that of Gake et al., both in our own code, with the film's dielectric constants from perturbation theory in r²SCAN, at Γ in one to three of its cells.", "known_error": "In our tests, mostly on vacancies, H and main-group guests in oxides and nitrides, a site's thermodynamic level in HSE06 moved by 0.05 eV in VASP at the same structures (root mean square), by 0.2 in a cell four times as large, and by 0.2 with 60% more starts, which moved a mean of six sites by 0.1. Most hardly moved, and a few by 1 eV or more. Those starts moved HSE06's vertical levels by 0.4 eV, and formation energies in both HSE06 and r²SCAN by 0.2, apart from two sites in Si₃N₄. Where we compared them, HSE06's gaps of such cells lay from about 1.5 eV under measured ones (SiO₂ and AlN) to about 1 over (Nb₂O₅), so whether a level near an edge is in a real film's gap isn't settled.", "check_against_measurements": "We found no measured level of an identified defect in an amorphous nitride. In HSE06, eleven vertical levels in amorphous oxides were 0.9 eV from measured absorption, photoemission and detrapping energies (root mean square), which misses our bar of 0.6, though an absorption also has the attraction that these leave out. The error in a change was 1.2 eV, against 2.1 for predicting none. HSE06's thermodynamic levels in two silicate glasses failed against redox potentials in melts: under 80% of pairs were in order, and changes were worse than predicting none. A melt compensates each charge and these cells don't, and the errors follow the defect's charge, by about 1 eV for each unit.", "definitions": "A level is the Fermi level at which two relaxed charges are equal in energy, whatever barrier lies between them. A vertical level keeps the atoms of its first charge, and has no attraction between electron and hole. Each method's edges are its own highest filled and lowest empty levels of the same cell with nothing added. They can be tail states, and they and the film's own traps can lie on the miscoordinated atoms that a fast quench leaves. U is the level at which a charge gains an electron less that at which it loses one. It is given only at sites where every carrier is on or beside the defect, and the spin on the As changes in both steps with no bond between anions made or broken, so its mean needn't be the difference of the mean levels. A carrier counts as spread if under about half of it lies in a sphere of 15 atoms' volume. So small a cell can't hold a shallow, hydrogen-like state. A state with no unpaired electron is spin-restricted. Each method has its own state of each charge, which is the lowest that it found, except that one with a spread carrier has to be 0.7 eV lower to count, and one with a carrier trapped elsewhere 0.5 eV. Charges that weren't tried can be lower, as the film itself can trap further carriers. A bond is any contact within 0.45 Å of the covalent radii's sum that no third atom bridges at over 80°. Formation energies have the Fermi level at the method's own valence edge, and exchange atoms with black As and Si. They leave out what the glass itself gained, where undoing the defect shows a gain. If the As held all the change, its formal valence would be the charge plus 4.", "charges_tried": ["+1", "0", "−1"], "sites": 6, "levels": [{"charges": "+1/0", "above_valence_edge_in_hse06_ev": {"mean": 2.39, "standard_deviation": 0.48, "sites": 6}, "below_conduction_edge_in_hse06_ev": {"mean": 1.82, "standard_deviation": 0.5, "sites": 6}, "above_valence_edge_by_site_in_hse06_ev": [2.9, 2.34, 1.98, 2.72, 1.69, 2.73], "above_valence_edge_in_r2scan_ev": {"mean": 1.61, "standard_deviation": 0.46, "sites": 6}}, {"charges": "0/−1", "above_valence_edge_in_hse06_ev": {"mean": 1.82, "standard_deviation": 0.53, "sites": 6}, "below_conduction_edge_in_hse06_ev": {"mean": 2.39, "standard_deviation": 0.42, "sites": 6}, "above_valence_edge_by_site_in_hse06_ev": [2.38, 2.25, 2.16, 1.25, 1.14, 1.74], "above_valence_edge_in_r2scan_ev": {"mean": 1.23, "standard_deviation": 0.53, "sites": 6}}, {"charges": "+1/−1", "above_valence_edge_in_hse06_ev": {"mean": 2.11, "standard_deviation": 0.41, "sites": 6}, "below_conduction_edge_in_hse06_ev": {"mean": 2.1, "standard_deviation": 0.35, "sites": 6}, "above_valence_edge_by_site_in_hse06_ev": [2.64, 2.29, 2.07, 1.99, 1.41, 2.23], "above_valence_edge_in_r2scan_ev": {"mean": 1.42, "standard_deviation": 0.41, "sites": 6}}], "vertical_levels": [{"from_charge": "+1", "to_charge": "0", "above_valence_edge_in_hse06_ev": {"mean": 3.8, "standard_deviation": 0.25, "sites": 2}, "below_conduction_edge_in_hse06_ev": {"mean": 0.54, "standard_deviation": 0.04, "sites": 2}, "above_valence_edge_by_site_in_hse06_ev": [null, 3.97, 3.62, null, null, null], "notes_on_hse06": ["At 4 of the 6 sites there is no value, as a carrier lay away from the defect, the orbital nearest the gap wasn't the defect's, the changed state wasn't found on it, or a calculation failed. The mean leaves such sites out."]}, {"from_charge": "0", "to_charge": "+1", "above_valence_edge_in_hse06_ev": {"mean": 0.53, "standard_deviation": 0.55, "sites": 6}, "below_conduction_edge_in_hse06_ev": {"mean": 3.68, "standard_deviation": 0.39, "sites": 6}, "above_valence_edge_by_site_in_hse06_ev": [1.25, 0.83, 0.69, 0.63, -0.2, -0.04], "notes_on_hse06": ["At 2 of the 6 sites it lies within the valence band."]}, {"from_charge": "0", "to_charge": "−1", "above_valence_edge_in_hse06_ev": {"mean": 3.18, "standard_deviation": 0.62, "sites": 6}, "below_conduction_edge_in_hse06_ev": {"mean": 1.03, "standard_deviation": 0.49, "sites": 6}, "above_valence_edge_by_site_in_hse06_ev": [3.97, 3.45, 3.32, 3.43, 2.21, 2.69]}, {"from_charge": "−1", "to_charge": "0", "above_valence_edge_in_hse06_ev": {"mean": 0.75, "standard_deviation": 0.34, "sites": 5}, "below_conduction_edge_in_hse06_ev": {"mean": 3.48, "standard_deviation": 0.35, "sites": 5}, "above_valence_edge_by_site_in_hse06_ev": [0.69, 1.2, 0.59, null, 0.3, 0.95], "notes_on_hse06": ["At 1 of the 6 sites there is no value, as a carrier lay away from the defect, the orbital nearest the gap wasn't the defect's, the changed state wasn't found on it, or a calculation failed. The mean leaves such sites out."]}], "u_by_charge_in_hse06_ev": {"0": {"mean": -0.58, "standard_deviation": 0.6, "sites": 6}}, "states_in_hse06": [{"charge": "+1", "sites_where_it_is_the_lowest_of_the_charges_tried_somewhere_in_the_gap": 6, "sites_by_unpaired_electrons": {"0": 6}, "bonds_of_the_added_As": {"N": {"mean_number": 4.2, "mean_length_angstrom": 1.81}}, "formation_energy_in_r2scan_ev": {"mean": 3.5, "standard_deviation": 0.46, "sites": 6}}, {"charge": "0", "sites_by_where_its_carriers_lie": {"on or beside the defect": 6}, "sites_where_it_is_the_lowest_of_the_charges_tried_somewhere_in_the_gap": 1, "sites_by_unpaired_electrons": {"1": 6}, "sites_by_element_with_most_spin": {"As": 6}, "spin_on_the_added_As_where_the_state_has_unpaired_electrons": {"mean": 0.34, "standard_deviation": 0.02, "sites": 6}, "bonds_of_the_added_As": {"N": {"mean_number": 3.8, "mean_length_angstrom": 1.89}}, "formation_energy_in_r2scan_ev": {"mean": 5.11, "standard_deviation": 0.55, "sites": 6}}, {"charge": "−1", "sites_by_where_its_carriers_lie": {"on or beside the defect": 6}, "sites_where_it_is_the_lowest_of_the_charges_tried_somewhere_in_the_gap": 6, "sites_by_unpaired_electrons": {"0": 6}, "bonds_of_the_added_As": {"N": {"mean_number": 3.0, "mean_length_angstrom": 1.87}}, "formation_energy_in_r2scan_ev": {"mean": 6.34, "standard_deviation": 0.65, "sites": 6}}], "film": {"cells": 6, "atoms_in_a_cell": {"N": 64, "Si": 48}, "atoms_of_all_its_cells_by_number_of_bonds_in_r2scan": {"N": {"2": 9, "3": 355, "4": 20}, "Si": {"4": 277, "5": 11}}, "density_in_r2scan_rvv10_g_per_cm3": 3.07, "static_dielectric_constant_in_r2scan": 8.51, "electronic_dielectric_constant_in_r2scan": 4.21, "gap_in_hse06_ev": 4.21, "gap_in_r2scan_ev": 3.29, "cells_found_to_trap_one_hole_stably_with_nothing_added_in_hse06": "6 of 6", "level_of_that_hole_above_valence_edge_in_hse06_ev": {"mean": 0.37, "standard_deviation": 0.08, "sites": 6}, "cells_found_to_trap_one_electron_stably_with_nothing_added_in_hse06": "6 of 6", "level_of_that_electron_above_valence_edge_in_hse06_ev": {"mean": 3.05, "standard_deviation": 0.23, "sites": 6}}, "run_times": ["a batch of r²SCAN relaxations in our DFT code, 79 runs (112 atoms): 10 to 622 s each on 16 vCPUs (AMD EPYC, Intel Xeon).", "a batch of HSE06 relaxations in our DFT code, 30 runs (112 atoms): 22 to 141 s each on 16 vCPUs (AMD EPYC).", "a batch of HSE06 single points in our DFT code, 6 runs (112 atoms): 57 to 140 s each on 16 vCPUs (AMD EPYC)."]}